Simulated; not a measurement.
{"film": "amorphous In–Ga oxide (In:Ga = 1:5)", "defect": "one added H", "method": "Plane-wave PAW DFT in VASP 6.6.1, with the potentials In_d, Ga_d_GW, Zn, O and H, at 450 eV, in a periodic amorphous cell of about 72 metal atoms, made self-consistent at the one k-point (¼, ¼, ¼). Each run begins with a rough one in PBEsol, which in a charged cell gives a BRMIX warning, as it starts from neutral atoms. Every run is a single point at a structure that r²SCAN relaxed in our DFT code, in a cell that a learned potential had quenched. A defect's structure is a minimum from a search about one site. It needn't be the lowest there, nor its charge the stable one. The cell has one defect for about 100 O, and a uniform background cancels any charge. Its O are matched to the perfect film's by the least movement, which also names any vacant site, and a distance from the defect is from the nearest of that site and its H. r²SCAN and LAK are meta-GGAs, and HSE06 is a screened hybrid. A quadrupole coupling, as NMR sees it, is C_Q = eQV_zz/h, where V_zz is the largest principal value in size of the electric field gradient at the nucleus, with the atoms at rest and no spin. η is that tensor's asymmetry, from 0 to 1, and near 1 the sign of C_Q means little. Q is 2.85783 for ²H, −25.58 for ¹⁷O, 772 for ¹¹⁵In, 107 for ⁷¹Ga and 122 for ⁶⁷Zn, in mb (Pyykkö, Mol. Phys. 116, 1328, 2018), the last good to 8%. The cores are frozen, so their polarisation is left out. The atoms described are any H, any hydroxyl's O, the nearest metal to any H on metal and, where electrons are trapped, the nearby metal or pair of metals whose spheres gain most s electrons in r²SCAN. Beside an H, those must also match the metals that hold the electrons in our DFT code. If that leaves no O or no metal, the most changed one is added, which is that within 4 Å whose 1s level the defect moves most, up or down. In, Ga and Zn count as bonded to O within 2.65, 2.35 and 2.5 Å, and to H within 2.45, 2.2 and 2.25, and H to O within 1.3.", "film's_making": "The film is modelled by 8 cubic, periodic and stoichiometric cells of 180 atoms, with no surface and no hydrogen of their own. A learned potential cooled each from a melt, at 10 K/ps from 1,900 to 700 K, at no pressure. r²SCAN relaxed the cells to zero pressure, though a cube keeps a shear stress of about 1 GPa, and aged them: it put a vacancy (neutral, and +2) or a proton at each O, or a hydride beside each metal atom, relaxed, undid that and relaxed again, and kept any form that was over 0.04 eV lower with no O–O or metal–metal bond. A wider search can still find lower ones. A sputtered or ALD film isn't made so, and its structure may differ.", "known_errors": "Against PySCF's r²SCAN with all electrons in 11 small molecules, the gradients at In, Ga and Zn were on average 10 to 12% too small with the usual potentials, and 2 to 4% with semicore ones, which free the next s and p shells. With either they were about 4% too small at O, and 3% too large at H. In four cells of amorphous InGaZnO₄, semicore potentials raised In's by 10%, Ga's by 9% and Zn's by 4%. No value here is corrected for that. In five defects' cells with the usual potentials, a cutoff of 600 eV or four k-points moved an element's in r²SCAN by under 1% on average. No larger cell was tried, and no second code has repeated a film.", "lab_check": "Against seven measured couplings of Zn, Ga and O in crystalline oxides and hydroxides, r²SCAN's median miss was 20%, which misses our bar of 15%, LAK's 20% and HSE06's 18%. r²SCAN's were 20 to 26% too small at three Ga, 43% at the one Zn, and up to 17% too large at three O. With semicore potentials, which we tried afterwards, its median miss was 18%. We found none at In or H, or in a film.", "series": "Quadrupole couplings: added H atoms in amorphous In–Ga oxide (In:Ga = 1:5)", "cell": {"name": "cell 7, site 80", "atoms_with_no_defect": "In12 Ga60 O108", "side_Å": 12.94, "film's_density_g/cm³": 5.5}, "charge": "+1", "hydrogen_is": "a hydroxyl", "atoms_within_4_Å_of_the_defect_or_described_below,_by_their_numbers_in_this_cell,_xyz_in_Å": "H 180: 0.00 0.00 0.00; O 72: -0.86 -0.26 0.39; O 172: 1.70 -0.06 -0.44; Ga 27: -1.19 -2.00 -0.19; Ga 48: 2.08 -0.28 1.39; O 162: 0.08 -2.07 -1.61; O 136: 0.98 2.39 0.49; Ga 17: 1.81 1.69 -1.17; O 168: 0.85 -0.33 2.71; In 5: -1.30 -0.57 2.58; In 4: 2.05 -2.16 -0.96; In 3: -0.68 2.62 1.72; O 80: 0.51 2.51 -2.24; O 109: -2.03 1.35 2.47; O 150: -2.87 -1.86 -0.94; O 121: 2.81 -1.93 1.00; O 138: -2.34 -2.09 1.68; O 132: -2.06 0.81 -2.91; O 131: -0.57 -3.57 0.62; O 145: 3.21 1.13 1.75; Ga 69: -1.29 2.43 -2.68", "about_this_form": ["A wider search in r²SCAN has since found a lower form at this site and charge."], "nuclei": [{"nucleus": "²H of atom 180", "is": "a hydroxyl's H", "neighbours_(and_how_many_O_each_metal_has)": "nearest O at 0.982 and 1.76 Å; its O has Ga at 1.86 Å (5 O), In at 2.26 Å (6 O)", "C_Q_MHz": {"r²SCAN": 0.237, "LAK": 0.236, "HSE06": 0.239}, "η": {"r²SCAN": 0.03, "LAK": 0.03, "HSE06": 0.03}}, {"nucleus": "¹⁷O of atom 72", "is": "a hydroxyl's O", "neighbours_(and_how_many_O_each_metal_has)": "Ga at 1.86 Å (5 O), In at 2.26 Å (6 O); H at 0.982 Å", "from_the_defect_Å": 0.98, "in_the_perfect_film": "Ga at 1.83 Å (5 O), Ga at 1.96 Å (5 O), In at 2.13 Å (6 O)", "moved_from_there_Å": 0.83, "in_the_perfect_film_in_r²SCAN": {"C_Q_MHz": -3.99, "η": 0.91}, "C_Q_MHz": {"r²SCAN": -5.19, "LAK": -5.33, "HSE06": -5.29}, "η": {"r²SCAN": 0.85, "LAK": 0.76, "HSE06": 0.88}}, {"nucleus": "⁷¹Ga of atom 48", "is": "the most changed metal within 4 Å", "neighbours": "O at 1.81, 1.84, 1.85 and 1.88 Å; nearest metal Ga at 2.99 Å", "from_the_defect_Å": 2.52, "in_the_perfect_film": "O at 1.92, 1.93, 1.94, 1.95 and 1.96 Å; nearest metal In at 2.94 Å", "moved_from_there_Å": 0.41, "in_the_perfect_film_in_r²SCAN": {"C_Q_MHz": 18.7, "η": 0.69}, "C_Q_MHz": {"r²SCAN": 19.8, "LAK": 19.7, "HSE06": 20.4}, "η": {"r²SCAN": 0.47, "LAK": 0.47, "HSE06": 0.47}}], "other_atoms_within_4_Å": {"columns": "the atom (and its neighbours), its distance from the defect in Å, C_Q in MHz in the perfect film in r²SCAN, the same here in r²SCAN, LAK and HSE06, and η here in r²SCAN", "rows": ["O 172 (InGa2) 1.76 4.58 4.14 3.90 4.30 0.48", "Ga 27 (5 O) 2.34 -10.8 -11.6 -11.6 -12.0 0.85", "O 162 (InGa2) 2.62 6.38 6.55 6.15 6.72 0.16", "O 136 (InGa2) 2.63 -4.13 4.04 3.89 -4.19 0.99", "Ga 17 (5 O) 2.74 -15.4 12.5 12.5 12.7 0.88", "O 168 (InGa2, was InGa3) 2.86 -1.88 5.07 4.79 5.22 0.77", "In 5 (6 O) 2.95 103 -134 -135 -140 0.12", "In 4 (5 O) 3.13 200 286 280 304 0.48", "In 3 (4 O) 3.21 -331 -363 -358 -386 0.61", "O 80 (Ga3) 3.40 6.57 6.32 6.04 6.46 0.56", "O 109 (In2Ga) 3.48 5.88 6.21 5.73 6.48 0.50", "O 150 (In3Ga) 3.55 3.16 2.52 2.42 2.60 0.60", "O 121 (InGa2) 3.55 4.55 4.41 4.12 4.58 0.28", "O 138 (In2Ga2) 3.56 3.25 2.64 2.43 2.82 0.78", "O 132 (InGa2) 3.66 5.08 5.11 4.62 5.39 0.75", "O 131 (Ga3) 3.66 4.47 3.93 3.58 4.20 0.45", "O 145 (Ga3) 3.82 5.14 5.05 4.76 5.18 0.10", "Ga 69 (4 O) 3.84 16.8 17.6 17.5 18.4 0.60"]}, "run_times": ["r²SCAN ground state, with core levels and field gradients, in VASP, 2 runs (180 to 181 atoms): 547 to 568 s each on 16 vCPUs (AMD EPYC, Intel Xeon).", "LAK ground state, with core levels and field gradients, in VASP (181 atoms): 759 s on 16 vCPUs (AMD EPYC).", "HSE06 ground state, with core levels and field gradients, in VASP (181 atoms): 3,348 s on 16 vCPUs (AMD EPYC)."]}